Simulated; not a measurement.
{"material": "amorphous Si₅₁Al₄₉ oxynitride with 47% N", "family": "silicate glasses and oxynitrides", "design": {"base": "Al", "second": "Si", "second_percent": 51, "third": null, "third_percent": 0, "fourth": null, "fourth_percent": 0, "nitrogen": 47}, "nominal_atomic_percent": {"Al": 20.24, "N": 27.59, "O": 31.11, "Si": 21.07}, "method": "One cell of this glass, which learned potentials quenched from the melt and DFT then relaxed. One cell's values scatter about the glass's. Springs kept the hot anions from pairing. So fast a quench leaves more disorder than a real glass has, and the composition may really crystallise or unmix. VASP then calculated the cells in r²SCAN+rVV10 at one k-point, without spin. A cell counts as relaxed if no force is over 0.15 eV/Å. A learned potential proposes how the ions follow a strain or a field, and directions in which it slides are pinned. That can leave one cell's modulus a fifth too high. The moduli are Voigt's averages, an upper bound. Neighbours are counted within 1.32 times the cation's usual distance to its three nearest anions, and their means are over the cations. The mean bond length averages each kind of bond's median. The formation energy is from the elements' crystals and molecules, whose runs had their own cutoff and k-meshes, with no correction. The electrons' responses are plain r²SCAN's. The spectrum is of independent electrons on a finer mesh, with the empty bands raised by HSE06's shift. Tauc's line is fitted where α is 30,000 to 200,000 per cm, and no gap is given where it ends well below the cells' lowest transitions. The index is at 633 nm, from ε∞ in a finite field, with that spectrum's dispersion.", "check_against_measurements": {"summary": "Against measurements on dense films and bulk glasses of oxides and oxynitrides, this method's mean error, and its root-mean-square error in a change, were: density 1% low and 5% (45 cases); Young's modulus 18% low and 21% (29 cases); index 1% high and 3% (34 cases); dielectric constant κ 3% low and 37% (76 cases); Tauc gap 13% low and 23% (31 cases, and 1 with no value). Over amorphous materials of all sorts, they were 1% high and 2% for 50 bond lengths, and 1% high and 13% for 53 coordination numbers. No formation energy or thermal conductivity was compared.", "properties": {"density": {"bar": "met", "least_change_taken_as_resolved": "12%"}, "Young's modulus": {"bar": "missed, with an error in a change of 21% (23% among films), against a bar of 11% and 64% for predicting no change", "least_change_taken_as_resolved": "26%"}, "refractive index": {"bar": "missed, with an error in a change of 4.1% among films, against a bar of 3.5% and 19% for predicting no change", "least_change_taken_as_resolved": "7%"}, "dielectric constant κ": {"bar": "missed, with an error in a change of 37% (45% among films), against a bar of 15% and 90% for predicting no change", "least_change_taken_as_resolved": "57%"}, "Tauc gap": {"bar": "missed, with an error in a change of 23%, against a bar of 9% and 39% for predicting no change", "least_change_taken_as_resolved": "26%"}, "mean bond length": {"bar": "missed, with an error in a change of 2.7% among films, against a bar of 2% and 22% for predicting no change", "least_change_taken_as_resolved": "4%"}, "mean coordination number": {"bar": "missed, with an error in a change of 13% (15% among films), against a bar of 10% and 69% for predicting no change", "least_change_taken_as_resolved": "17%"}}}, "atoms_in_the_cell": {"Al": 21, "N": 27, "O": 31, "Si": 20}, "density_g_per_cm3": 2.902, "youngs_modulus_gpa": 166.286, "mean_coordination": 4.146, "mean_bond_length_angstrom": 1.783, "formation_energy_ev_per_atom": -2.118, "static_dielectric_constant": 7.853, "refractive_index": 1.806, "tauc_gap_ev": 5.306, "bulk_modulus_gpa": 115.973, "shear_modulus_gpa": 65.933, "electronic_dielectric_constant": 3.19, "hse06_gap_between_levels_at_gamma_ev": 4.575, "failures": [], "structure_from_the_learned_potential": {"cubic_cell_side_angstrom": 10.472, "positions_angstrom": {"Al": [[8.038, 3.373, 4.885], [6.839, 2.244, 7.601], [8.281, 6.338, 4.339], [0.93, 6.931, 4.064], [5.963, 7.273, 8.657], [5.589, 6.249, 3.888], [3.59, 7.805, 2.378], [2.194, 3.746, 9.883], [8.329, 8.024, 6.967], [6.408, 7.839, 1.901], [7.126, 5.347, 7.161], [4.61, 5.121, 1.207], [9.471, 0.731, 3.932], [10.248, 10.256, 0.688], [9.566, 0.124, 7.982], [7.449, 0.075, 9.599], [4.2, 2.44, 6.219], [1.356, 6.778, 6.678], [0.719, 2.127, 1.576], [3.487, 7.791, 5.763], [0.679, 9.718, 6.04]], "N": [[5.523, 9.295, 1.163], [2.386, 2.257, 8.708], [6.219, 4.263, 0.965], [2.475, 2.003, 5.88], [7.024, 5.53, 9.116], [5.981, 9.454, 8.798], [4.949, 6.636, 2.172], [5.921, 10.425, 4.13], [9.622, 5.748, 10.217], [1.934, 2.197, 2.953], [7.03, 1.043, 0.651], [6.868, 7.71, 3.793], [4.122, 0.33, 10.203], [0.686, 0.57, 7.348], [0.62, 3.491, 0.395], [10.343, 6.112, 7.475], [7.04, 9.195, 6.273], [1.527, 7.162, 9.872], [8.715, 3.608, 1.721], [4.374, 7.574, 9.577], [9.647, 1.046, 1.994], [7.179, 2.379, 3.108], [5.663, 6.412, 7.095], [1.63, 8.16, 5.501], [7.042, 4.967, 3.801], [4.712, 1.522, 2.259], [3.047, 6.614, 7.401]], "O": [[9.693, 9.102, 6.917], [4.372, 9.401, 6.221], [9.754, 6.956, 3.759], [0.443, 3.365, 6.993], [7.245, 3.631, 6.553], [1.195, 5.543, 5.335], [9.224, 10.157, 9.72], [3.991, 8.386, 4.025], [0.116, 8.673, 1.226], [2.859, 8.723, 1.08], [5.491, 1.152, 6.974], [8.416, 3.409, 9.703], [1.668, 4.998, 8.805], [1.862, 7.066, 2.497], [3.796, 4.169, 2.434], [3.569, 5.152, 10.191], [7.993, 7.713, 8.697], [7.959, 0.961, 8.071], [4.15, 6.147, 5.07], [4.237, 4.032, 6.883], [5.073, 2.519, 4.725], [1.319, 0.712, 0.363], [6.015, 2.965, 8.941], [8.592, 9.739, 4.025], [3.081, 2.567, 0.565], [3.174, 0.232, 4.137], [9.319, 4.573, 5.187], [8.879, 1.872, 5.064], [7.566, 7.255, 0.75], [8.065, 6.507, 6.13], [0.659, 0.341, 4.544]], "Si": [[7.171, 9.246, 4.55], [0.422, 6.004, 9.115], [5.364, 0.551, 1.022], [2.715, 1.245, 10.02], [6.847, 3.973, 9.869], [2.01, 1.337, 4.403], [0.029, 4.744, 6.269], [3.051, 6.503, 9.247], [4.413, 9.857, 4.558], [5.752, 1.605, 3.61], [7.176, 4.046, 2.357], [4.288, 5.598, 6.681], [1.466, 2.061, 7.272], [9.546, 4.076, 0.281], [8.157, 6.569, 9.911], [1.463, 7.881, 0.972], [8.143, 1.889, 1.707], [3.411, 2.644, 2.202], [4.686, 9.152, 10.095], [5.801, 9.947, 7.134]]}}, "structure_relaxed_by_dft": {"cubic_cell_side_angstrom": 10.464, "positions_angstrom": {"Al": [[8.02, 3.366, 4.878], [6.834, 2.237, 7.59], [8.275, 6.324, 4.334], [0.92, 6.913, 4.051], [5.966, 7.288, 8.644], [5.584, 6.244, 3.889], [3.575, 7.777, 2.38], [2.198, 3.746, 9.884], [8.314, 8.024, 6.959], [6.406, 7.834, 1.904], [7.129, 5.343, 7.152], [4.609, 5.118, 1.208], [9.474, 0.724, 3.928], [10.237, 10.249, 0.688], [9.563, 0.12, 7.978], [7.441, 0.071, 9.592], [4.195, 2.452, 6.221], [1.347, 6.768, 6.66], [0.723, 2.124, 1.578], [3.466, 7.794, 5.746], [0.678, 9.707, 6.038]], "N": [[5.543, 9.294, 1.152], [2.386, 2.261, 8.704], [6.217, 4.26, 0.965], [2.473, 2.011, 5.883], [7.025, 5.513, 9.101], [5.978, 9.447, 8.785], [4.951, 6.633, 2.169], [5.922, 10.417, 4.119], [9.615, 5.75, 10.206], [1.933, 2.198, 2.957], [7.028, 1.053, 0.651], [6.86, 7.7, 3.791], [4.106, 0.315, 10.209], [0.696, 0.562, 7.35], [0.629, 3.501, 0.414], [10.336, 6.089, 7.461], [7.034, 9.19, 6.262], [1.521, 7.169, 9.854], [8.714, 3.617, 1.738], [4.372, 7.568, 9.564], [9.642, 1.045, 1.994], [7.175, 2.379, 3.108], [5.669, 6.414, 7.088], [1.61, 8.15, 5.481], [7.027, 4.96, 3.807], [4.711, 1.529, 2.26], [3.04, 6.628, 7.384]], "O": [[9.685, 9.088, 6.912], [4.37, 9.384, 6.212], [9.74, 6.934, 3.731], [0.43, 3.354, 6.985], [7.238, 3.63, 6.552], [1.193, 5.533, 5.317], [9.214, 10.147, 9.714], [3.97, 8.385, 4.011], [0.117, 8.671, 1.236], [2.856, 8.712, 1.091], [5.481, 1.151, 6.965], [8.424, 3.4, 9.724], [1.663, 4.99, 8.806], [1.853, 7.035, 2.484], [3.798, 4.169, 2.438], [3.558, 5.153, 10.192], [7.984, 7.704, 8.684], [7.953, 0.957, 8.059], [4.147, 6.154, 5.066], [4.236, 4.042, 6.888], [5.077, 2.526, 4.729], [1.31, 0.712, 0.362], [6.023, 2.945, 8.943], [8.592, 9.726, 4.019], [3.076, 2.564, 0.568], [3.182, 0.25, 4.144], [9.306, 4.565, 5.168], [8.873, 1.87, 5.052], [7.553, 7.234, 0.752], [8.063, 6.508, 6.12], [0.665, 0.34, 4.544]], "Si": [[7.167, 9.232, 4.542], [0.419, 6.001, 9.101], [5.364, 0.556, 1.025], [2.711, 1.244, 10.011], [6.847, 3.967, 9.866], [2.01, 1.344, 4.409], [0.022, 4.735, 6.258], [3.049, 6.508, 9.232], [4.414, 9.851, 4.543], [5.747, 1.607, 3.614], [7.167, 4.046, 2.362], [4.289, 5.61, 6.681], [1.464, 2.057, 7.272], [9.55, 4.087, 0.302], [8.144, 6.557, 9.898], [1.458, 7.873, 0.969], [8.142, 1.894, 1.705], [3.409, 2.644, 2.207], [4.691, 9.141, 10.092], [5.797, 9.938, 7.126]]}}, "run_times": ["melt and quench on the learned potential PET-MAD-S 1.6 (with VASP's single points, to correct its pressure), 6 runs (99 to 104 atoms): 5,234 to 5,601 s each on 4 vCPUs (Intel Xeon).", "r²SCAN+rVV10 relaxation in VASP, 6 runs (99 to 104 atoms): 271 to 481 s each on 16 vCPUs (AMD EPYC).", "r²SCAN response to a field in VASP, 4 runs (99 to 104 atoms): 758 to 965 s each on 16 vCPUs (AMD EPYC).", "r²SCAN+rVV10 force constants in VASP, 4 runs (99 to 104 atoms): 463 to 754 s each on 16 vCPUs (AMD EPYC, Intel Xeon).", "r²SCAN+rVV10 elastic constants in VASP, 6 runs (99 to 104 atoms): 700 to 1,622 s each on 16 vCPUs (AMD EPYC).", "HSE06 levels in VASP, 4 runs (99 to 104 atoms): 129 to 225 s each on 16 vCPUs (AMD EPYC).", "r²SCAN optical spectrum in VASP, 4 runs (99 to 104 atoms): 483 to 590 s each on 16 vCPUs (AMD EPYC)."]}